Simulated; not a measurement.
{"formula": "CaZn11Ge", "space_group": "C2/m", "property": "Bader charges", "method": {"name": "r²SCAN, with Bader's analysis of the density", "program": "our DFT code", "known_error": "In our tests on over 100 crystals, our DFT code's and VASP's mean charges of an element differed by 0.01 e in the median, and by about 0.3 e at most, in perchlorates, where our DFT code's match a calculation with all the electrons."}, "notes": ["Sites are numbered by element in the order of the structure's list, and are given only where an element's atoms differ by 0.05 e or more.", "A Bader charge is not an oxidation state: in a salt it's usually smaller, and in an alloy it also counts how the atoms share the space.", "Our own script averages the atoms' charges, and gives any maximum of the density on a bond between two like atoms of a non-metal or metalloid to those atoms.", "Electrons between the atoms, as in an electride, count as an atom's unless the density has a maximum there."], "values": {"mean_charges_e": {"Ca": 1.35, "Zn": -0.07, "Ge": -0.58}, "charges_of_unlike_sites_e": {"Zn1": -0.08, "Zn2": -0.13, "Zn3": -0.09, "Zn4": -0.02}, "mean_basin_volumes_Å3": {"Ca": 14.0, "Zn": 15.6, "Ge": 20.2}}, "structure": {"cell": {"a": 5.287, "b": 12.499, "c": 6.754, "beta": 113.06}, "sites": [["Ca", "2a", 0, 0, 0], ["Zn", "2d", 0, 0.5, 0.5], ["Zn", "4e", 0.25, 0.25, 0], ["Zn", "8j", 0.1003, 0.3891, 0.2165], ["Zn", "8j", 0.205, 0.1809, 0.3546], ["Ge", "2c", 0, 0, 0.5]], "relaxed_in": "r²SCAN", "starting_structure": "a calculated one from the Alexandria database"}, "ground_state": {"method": "r²SCAN", "program": "our DFT code", "energy_above_hull_meV_per_atom": 102, "magnetic_order": "none"}, "run_times": {"this_property": ["Our DFT code, r²SCAN single point with Bader charges (13 atoms, 450 k-points): 32 s on 16 vCPUs (Intel Xeon)."]}}